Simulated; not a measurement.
{"formula": "ScP", "space_group": "Fm-3m", "property": "Seebeck coefficient against doping and temperature", "of": {"carriers": "electrons"}, "method": {"name": "Boltzmann equation at a constant relaxation time, on HSE06's bands with spin–orbit coupling, as our own script fitted them to its levels and r²SCAN's", "program": "The DFT code and BoltzTraP2 26.3.1", "known_error": "In our tests on five undoped semimetals at 300 K, it had the wrong sign in two, and missed the measured coefficients by 8 to 79 μV/K, while it gave another, Fe₂VAl, a false gap of about 1 eV. In later tests with the DFT code on ScAs and WSi₂, whose bands overlap by over 1 eV, it had the right signs, and missed their small coefficients by up to 7 μV/K. Our only test on a doped crystal whose bands overlap by over 0.1 eV in r²SCAN was Cu₃SbSe₄, which is really a semiconductor, and there it missed measured coefficients by up to 370 μV/K."}, "notes": ["Each mass is that of one parabolic band with as many electrons and the same conductivity or Seebeck coefficient. Those are of the electrons alone, and count the undoped crystal's own among them.", "While one sign of carrier conducts, the coefficient depends on how the relaxation time changes with energy, and not on its length. The second set of values has scattering in proportion to the density of states, which in doped crystals missed measurements by more, nearly always falling short, and sometimes had the wrong sign. Among undoped semimetals it had the measured sign in CoSi, NbP, NbAs, TaAs and ScAs, but on r²SCAN's bands not in Fe₂VAl.", "Doping only moves the Fermi level in the static crystal's bands, which is crude at 10²¹ per cm³. Phonon drag and polarons are left out, and whether the crystal can be so doped or so heated isn't calculated."], "caution": "Some of these results are doubtful; see the notes after them.", "structure": {"cell": {"a": 5.318}, "sites": [["Sc", "4a", 0, 0, 0], ["P", "4b", 0.5, 0.5, 0.5]], "relaxed_in": "r²SCAN", "starting_structure": "a measured one from the Crystallography Open Database"}, "values": {"net_doping_per_cm3": [1e+18, 1e+19, 1e+20, 1e+21], "seebeck_coefficient_microvolt_per_K": {"300 K": [-5, -5, -5, -8], "600 K": [-9, -9, -10, -15], "900 K": [-13, -13, -14, -22]}, "seebeck_coefficient_with_scattering_by_density_of_states_microvolt_per_K": {"300 K": [-2, -2, -3, -3], "600 K": [-4, -5, -5, -5], "900 K": [-6, -6, -6, -8]}, "conductivity_over_relaxation_time_1e18_per_ohm_m_s": {"300 K": [130, 130, 130, 160], "600 K": [130, 130, 130, 160], "900 K": [130, 130, 130, 160]}, "undoped_seebeck_coefficient_microvolt_per_K": {"300 K": -5, "600 K": -9, "900 K": -13}, "undoped_seebeck_coefficient_with_scattering_by_density_of_states_microvolt_per_K": {"300 K": -2, "600 K": -4, "900 K": -6}, "undoped_conductivity_over_relaxation_time_1e18_per_ohm_m_s": {"300 K": 130, "600 K": 130, "900 K": 130}, "undoped_carriers_of_each_sign_per_cm3": {"300 K": 5.2e+20, "600 K": 5.4e+20, "900 K": 5.7e+20}, "fermi_level_above_the_conduction_band_bottom_eV": {"300 K": [0.41, 0.41, 0.43, 0.64], "600 K": [0.41, 0.41, 0.43, 0.64], "900 K": [0.41, 0.41, 0.43, 0.64]}, "conductivity_mass_in_electron_masses": {"300 K": [0.22, 0.22, 0.22, 0.27], "600 K": [0.22, 0.22, 0.23, 0.27], "900 K": [0.23, 0.23, 0.23, 0.27]}, "seebeck_mass_in_electron_masses": {"300 K": [0.54, 0.54, 0.54, 0.6], "600 K": [0.55, 0.55, 0.55, 0.61], "900 K": [0.56, 0.56, 0.56, 0.61]}, "highest_power_factor_over_relaxation_time_1e10_W_per_m_K2_s": {"300 K": 0.9, "600 K": 3.6, "900 K": 7.9}, "doping_at_that_power_factor_per_cm3": {"300 K": 1e+21, "600 K": 1e+21, "900 K": 1e+21}, "seebeck_coefficient_at_that_power_factor_microvolt_per_K": {"300 K": -8, "600 K": -15, "900 K": -22}, "overlap_of_these_bands_eV": 1.06}, "ground_state": {"method": "r²SCAN", "program": "dft", "energy_above_hull_meV_per_atom": 0, "magnetic_order": "none"}, "notes_on_the_results": {"notes": ["The bands are r²SCAN's, corrected by a fit to HSE06's own levels at 64 k-points. Near the edges the fit misses a point that is left out of it by about 1 meV, on average.", "The bands have an overlap of 1.06 eV, against an overlap of 1.19 eV in r²SCAN with spin–orbit coupling. A narrow gap or an overlap can change much with the method, and these results with it.", "Within 0.3 eV of their bottom, the conduction bands have minima at X (3 valleys). Valleys with a barrier of under 15 meV between them count as one.", "BoltzTraP2 interpolated the bands from 606 k-points that symmetry leaves distinct, and misses further points in and around the overlap by about 1 meV.", "If the real crystal has a gap, even HSE06 may leave it too narrow or closed, since the structure was relaxed without one, which can move the bonds that set it.", "The undoped crystal's own electrons and holes change the coefficient by 10 μV/K or more up to 10²⁰ per cm³ at 300 K, up to 10²¹ at 600 K and up to 10²¹ at 900 K, and the second set's often at heavier doping and lower temperature too. Those values hang on the overlap, and on giving electrons and holes the same relaxation time.", "The undoped values hang on the overlap, and the coefficient above all on the assumption that electrons and holes have the same relaxation time.", "The highest power factor is sought among the dopings of 10¹⁷ to 10²¹ per cm³ that give the coefficient the carriers' own sign, and leave the Fermi level within 0.5 eV of the overlap. At 300, 600 and 900 K it is still rising at one of those limits. At 300, 600 and 900 K its coefficient is under 100 μV/K in size, so the carriers' own conduction of heat would leave a poor thermoelectric."]}, "run_times": {"this_property": ["r²SCAN+SOC single point with band energies, 8 runs (2 atoms, 11×11×11 k-mesh): from 6 s (bands at 45 k-points) to 12 s (bands at 245 k-points) on 4 vCPUs (AMD EPYC), summing to 65 s.", "Gaussian-process model of a hybrid's correction to the bands, 3 runs: 2 s each on 4 vCPUs (AMD EPYC), summing to 6 s.", "HSE06+SOC single point with band energies, 2 runs (2 atoms, 6×6×6 k-mesh, light settings): 2.0 min (bands at 20 k-points) and 2.4 min (bands at 28 k-points) on 16 vCPUs (AMD EPYC).", "BoltzTraP2, band interpolation and Boltzmann transport (2 atoms, 6 bands, 606 irreducible k-points): 57 s on 4 vCPUs (AMD EPYC).", "BoltzTraP2, band interpolation and search for valleys (2 atoms, 6 bands, 606 irreducible k-points): 57 s on 4 vCPUs (AMD EPYC).", "Together these used 81 vCPU-minutes."]}}